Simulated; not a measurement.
{"title": "A matched pair for the selective deposition of Ru: Ru(EtCp)₂, with aniline as the inhibitor, on Ru(0001) and on fluorinated Al₂O₃", "precursor": "Ru(EtCp)₂ [bis(ethylcyclopentadienyl)ruthenium]", "inhibitor": "aniline", "co-reactant": "H₂ [hydrogen]", "series": ["Selective deposition: Ru(EtCp)₂ [bis(ethylcyclopentadienyl)ruthenium], after aniline, on two surfaces. The first is bare Ru(0001), and the second is each member in turn"], "method": "Plane-wave PAW DFT, on periodic slabs. Learned potentials quenched any glass and proposed the poses and paths, and r²SCAN+rVV10 refined the lowest, so it gives the structures, bond lengths and charges. The other functionals' energies are single points on those structures, with hybrids only where the slab has a gap. A lower pose or path may exist, and only a few sorts of first reaction were searched. On a layer those were up to three sorts at what is left of the surface, and one attack on the inhibitor.", "known_errors": "Such calculations failed our test of whether they predict a measured selectivity. A kinetic rule, which we fixed beforehand, turned their energies into a call of growth on one surface, on the other, or with no selectivity. It was right for 22 of 50 published cases (44%), where always saying “no selectivity” is right for 25. Of the 25 selective cases it got 6 and had 3 backwards, and it called 9 of the other 25 selective. Where all the functionals agreed it was right for 19 of 38. On 24 further cases it got 11, as does that same guess. This tests the slabs, the energies and that rule together, and says nothing of any one energy's accuracy. The simpler comparisons of rates that are given here weren't tested themselves, and neither they nor the methods' agreement should be read as a forecast of whether or where a film grows. Each surface is one small, ideal patch, which is taken to stay as it is. A rate is that of the most reactive site that was found, however scarce, so a face with few such sites can seem as reactive as one with many. Steps, grain boundaries, dirt, later reactions, the precursor's decomposition in the gas and the growth of nuclei are left out, so a ratio of first steps' rates isn't a film's selectivity. This method's transition states missed our check against measurements: r²SCAN+rVV10 put 18 of 19, mostly of small molecules on silicon and metals, lower against the gas than experiments do, and was off by 0.38 eV on average (76% of their mean size, or 3.7 decades in a rate at 250 °C), and rev-vdW-DF2 by 0.30 eV (59%). A second check judged r²SCAN+rVV10's mean errors by pass marks that we fixed beforehand. Its measurements are mostly of small molecules, and its desorptions mostly of weakly bound ones, near 200 K. The 55 free-energy barriers to desorption from metals were 22% off, mostly too high, which passes, but is no better than guessing one value for all (rev-vdW-DF2 was 30% off, mostly too low, and misses). Without Au and Ag r²SCAN+rVV10's error is 32%, which would miss. The 31 on bare oxides and graphite were 18% off, which passes (rev-vdW-DF2 was 29% off, and misses). The 20 prefactors of desorption were 1.5 decades off, mostly too high, which only just passes, but is no better than guessing one value for all. The 16 free-energy barriers to a first reaction on metals were 26% off, mostly too low, which misses (rev-vdW-DF2 was 26% off, mostly too low, and misses). The 14 free-energy barriers to a layer's decomposition on metals were 51% off, mostly too high, which misses, and is no better than guessing one value for all (rev-vdW-DF2 was 50% off, and misses). The worst was four times too high, in a perfect layer that left its fragments no free site, and 3 more layers gave no value. The 10 chances that a precursor reacts at a collision were 4.2 decades off, too high in 8, which misses, and is no better than guessing one value for all (rev-vdW-DF2 was 4.0 decades off, too high in 8, and misses). About half of those references are our estimates from the dose that saturates a face, whereas the calculation is for its best site. The 12 chances that H₂ or CH₄ reacts at a collision with a metal were 1.6 decades off, too high in 12, which passes (rev-vdW-DF2 was 1.0 decades off, too high in 10, and passes). The 43 full layers' densities were 27% off, which misses. On metals the outcome was right for 42 of 43 molecules that react on heating, and 18 of 27 that leave whole, which misses. Another 5 of its slowest cases hadn't ended. No rate was checked for a precursor of Mo, Ru or Hf, on a native oxide, or for any precursor on a layer. The fluorinated Al₂O₃ slab isn't in its lowest form. The values here count from the slab as it was prepared, unless they say otherwise.", "definitions": "Energies are electronic ones, in eV, with no zero-point term. A binding energy, a top and a reaction energy count from the surface and the molecule apart, and are negative where they lie lower. A reaction's top is its highest saddle, or what stands in for one, and its products may lie higher still. Its barrier is that top above the whole molecule's bound state, as it's given. No barrier was searched between that state and the gas or a path's start, so the desorption barrier is taken as the binding's size. A reaction's values are those of the site where its path was followed, and its product may lie lower at another. A table of the fastest reaction's rates takes each method's own fastest at each temperature. But on a layer each reaction's way in from the gas was followed too, and gives the top where it's the harder step. A layer's loss counts from the intact layer, with any co-reactant apart. It's that of one of the better-held molecules, so a weaker one may go sooner, and the last ones later. A method that has no value for it is given r²SCAN+rVV10's in the fates. Those and the uptakes are a freshly dosed layer's, before any co-reactant. A star marks what is bound to the surface, and ·H a molecule or ligand that has taken up a hydrogen.", "rates": {"about": "Rates are by transition-state theory, from each named method's energies on r²SCAN+rVV10's structures, with a value for each temperature. The spread is the range of the methods' logarithms. rev-vdW-DF2 and optB88-vdW are close kin, so their agreement shows little. Gases are ideal, with their translation, rigid rotation, symmetry number and spin. Calculated vibrations are r²SCAN+rVV10's harmonic ones, of the whole molecule and of the surface's light atoms that it engages. A small imaginary one counts as real, and any under 50 cm⁻¹ is raised to that. Estimated vibrations come from a rule of ours, which turns a gas's rigid motions into soft vibrations and is fitted to calculated ones, so their prefactors are only typical ones. On 919 calculated states, most of them outside that fit, it misses the free energy's thermal part by 12% on average (about 13-fold in a rate at 280 °C), and by far more with bulky ligands, so it's shifted to match a like calculated state where there is one. For a bulky precursor that is bonded or reacting on an insulator's layer, that shift instead comes from fits of ours to how tightly its structure is held, made on about 4,000 calculated states. With each face left out in turn, they miss those states' thermal part by 5% on average (about threefold in a rate at 250 °C). They're less sure in the most crowded states, and at a top that is no saddle. On a conductor's layer the same fits are used, and are less sure, since they were made on insulators. They're corrected there by half of their mean miss on the clean face, for that precursor or else for others. Every site is taken to cover 0.2 nm², to match the calculated one, to ignore its neighbours and to trap each molecule that strikes it while it's empty. Desorption follows from that by detailed balance. “At once” marks a constant over kT/h, about 10¹³ s⁻¹, where this theory fails and no spread is given. A reaction's rate is how fast an unreacted site is converted for good, if that were its only reaction. A product can fall back until its by-product leaves, or until a further step uses it up, which is assumed to take a second. Only the time that a site spends unreacted is counted, so a rate can exceed that step's. A layer's group that leaves as a molecule counts as lost only once it's in the gas. An H atom that splits off an arriving molecule on a metal is assumed not to return. The rate includes the wait for a molecule, so it can't exceed the collisions, and methods that all reach that limit may still differ on the barrier. Tunnelling, other conformers and a weakly bound molecule's free gliding are left out, so the spread isn't the whole error. These are single steps on an ideal face, and not rates of growth.", "celsius": [150, 250, 350], "pressures_Pa": {"precursor": 10, "inhibitor": 100, "co-reactant": 100}}, "surfaces": {"Ru(0001)": {"is": "bare Ru(0001)", "work_function_eV": {"r²SCAN+rVV10": 5.15}}, "fluorinated Al₂O₃": {"is": "amorphous Al₂O₃ with 7.2 F per nm²", "note": "This is one patch of 1.1 nm² of one glass, whose sites differ from each other and from other patches'.", "slab's_band_edges_from_the_vacuum_eV": {"r²SCAN+rVV10": {"highest_filled": -8.38, "lowest_empty": -3.87}, "HSE06-D3(BJ)": {"highest_filled": -9.28, "lowest_empty": -3.71}}}}, "precursor_on_the_clean_surfaces": {"Ru(0001)": {"cell": "1.01 nm², 64 atoms before the gas, 3×3 k-points and 510 eV", "doubts": ["Some of these results are doubtful; see the notes after them."], "whole_molecule": {"held_by": "3 bonds between its Ru and the face's Ru and 5 bonds between its C and the face's Ru", "shortest_distances_Å": {"its Ru to the face's Ru": 2.56, "its C to the face's Ru": 2.14}, "its_most_stretched_bond": "Ru–C, by 114%", "bader_charge_of_the_bound_molecule_e": -0.38, "binding_energy_eV": {"r²SCAN+rVV10": -3.15, "rev-vdW-DF2": -2.7, "optB88-vdW": -2.62, "spread": "0.53 eV (17%)"}, "vibrations": "calculated", "desorption": {"log10_prefactor_per_second_at_250_C": 18.1, "log10_rate_constant_per_second": {"r²SCAN+rVV10": [-20.3, -13.0, -8.0], "rev-vdW-DF2": [-15.0, -8.6, -4.3], "optB88-vdW": [-14.0, -7.9, -3.7], "spread": [6.3, 5.1, 4.3]}}}, "fastest_reaction_by_r²SCAN+rVV10_at_250_C": {"equation": "Ru(EtCp)₂ → C₁₄H₁₇Ru* + H*, by C–H scission", "doubts": ["Its top is the highest structure on the lowest way through all that DFT's search calculated, and may be no true saddle.", "Some of these results are doubtful; see the notes after them."], "sort": "scission of one of its C–H bonds", "lengths_at_its_top_Å": {"C–H, parting": 1.44}, "bader_charge_of_the_gas's_atoms_at_its_end_e": -0.59, "barrier_eV": {"r²SCAN+rVV10": 0.21, "rev-vdW-DF2": 0.18, "optB88-vdW": 0.22, "spread": "0.04 eV (19%)"}, "reaction_energy_eV": {"r²SCAN+rVV10": -3.94, "rev-vdW-DF2": -3.44, "optB88-vdW": -3.31, "spread": "0.63 eV (16%)"}, "vibrations": "calculated", "log10_prefactor_per_second_at_250_C": 13.0, "notes_on_the_results": {"doubts": ["An approximate top stands in for its transition state, so its rate is rough.", "On its path the molecule comes near its periodic image, so the values include that contact."]}}, "log10_rate_of_the_fastest_reaction_per_site_per_second": {"r²SCAN+rVV10": [4.2, 4.1, 4.1], "rev-vdW-DF2": [4.2, 4.1, 4.1], "optB88-vdW": [4.2, 4.1, 4.1], "spread": [0.0, 0.0, 0.0]}, "other_reactions": [{"equation": "Ru(EtCp)₂ → Ru(EtCp)* + EtCp*", "no_result": "DFT followed it, but its top, its product or its rate was unsound, so its values are left out. As calculated it wasn't clearly faster than those that are given, though it might be."}], "notes_on_the_results": {"doubts": ["The bound molecule comes within 2.3 Å of its periodic image, so its energy includes that contact.", "The bound molecule has a bond far longer than in the gas (Ru–C, by 114%), so it's only loosely called whole. Its binding, and the barriers that count from it, are those of a molecule that has already opened or partly come apart."]}}, "fluorinated Al₂O₃": {"whole_molecule": {"held_by": "1 bond between its C and the face's Al", "shortest_distances_Å": {"its C to the face's Al": 2.38}, "bader_charge_of_the_bound_molecule_e": 0.06, "binding_energy_eV": {"r²SCAN+rVV10": -1.27, "rev-vdW-DF2": -1.14, "optB88-vdW": -1.41, "HSE06-D3(BJ)": -1.38, "ωB97M-V": -1.31, "spread": "0.27 eV (21%)"}, "vibrations": "calculated", "desorption": {"log10_prefactor_per_second_at_250_C": 17.6, "log10_rate_constant_per_second": {"r²SCAN+rVV10": [3.9, 6.6, 8.3], "rev-vdW-DF2": [5.4, 7.7, 9.3], "optB88-vdW": [2.2, 5.2, 7.2], "HSE06-D3(BJ)": [2.6, 5.5, 7.4], "ωB97M-V": [3.4, 6.1, 8.0], "spread": [3.2, 2.5, 2.1]}}}, "fastest_reaction_by_r²SCAN+rVV10_at_250_C": {"equation": "Ru(EtCp)₂ → Ru(EtCp)* + EtCp*", "doubts": ["Some of these results are doubtful; see the notes after them."], "sort": "scission of its Ru–EtCp bond", "lengths_at_its_top_Å": {"Ru–C, parting": 4.16, "Ru–F, forming": 2.7, "C–Al, forming": 2.03}, "bader_charge_of_the_gas's_atoms_at_its_end_e": 0.06, "barrier_eV": {"r²SCAN+rVV10": 3.51, "rev-vdW-DF2": 3.51, "optB88-vdW": 3.24, "HSE06-D3(BJ)": 3.54, "ωB97M-V": 3.49, "spread": "0.30 eV (9%)"}, "reaction_energy_eV": {"r²SCAN+rVV10": 1.83, "rev-vdW-DF2": 2.03, "optB88-vdW": 1.55, "HSE06-D3(BJ)": 1.75, "ωB97M-V": 1.73, "spread": "0.48 eV (26%)"}, "vibrations": "calculated and estimated", "log10_prefactor_per_second_at_250_C": 12.9, "notes_on_the_results": {"doubts": ["By r²SCAN+rVV10 at 250 °C its product mostly falls back, so its rate rests on the assumed further step, and would be higher if that is quicker.", "Its top has no imaginary vibration among the atoms that were moved, so it's very flat, or needs more of the face to move.", "Its saddle is very loose, or another motion's.", "On its path the molecule comes near its periodic image, so the values include that contact."]}}, "log10_rate_of_the_fastest_reaction_per_site_per_second": {"r²SCAN+rVV10": [-37.4, -32.6, -29.6], "rev-vdW-DF2": [-39.4, -34.6, -31.2], "optB88-vdW": [-35.6, -29.9, -27.3], "HSE06-D3(BJ)": [-37.7, -31.9, -29.0], "ωB97M-V": [-36.7, -31.6, -28.8], "spread": [3.8, 4.7, 3.9]}}}, "inhibitor_on_the_clean_surfaces": {"Ru(0001)": {"cell": "1.01 nm², 64 atoms before the gas, 3×3 k-points and 510 eV", "whole_molecule": {"held_by": "3 bonds between its C and the face's Ru and 1 bond between its N and the face's Ru", "shortest_distances_Å": {"its C to the face's Ru": 2.15, "its N to the face's Ru": 2.21}, "its_most_stretched_bond": "C–C, by 4%", "bader_charge_of_the_bound_molecule_e": -0.29, "binding_energy_eV": {"r²SCAN+rVV10": -3.48, "rev-vdW-DF2": -3.03, "optB88-vdW": -2.75, "spread": "0.73 eV (21%)"}, "vibrations": "calculated", "desorption": {"log10_prefactor_per_second_at_250_C": 19.0, "log10_rate_constant_per_second": {"r²SCAN+rVV10": [-22.2, -14.3, -8.9], "rev-vdW-DF2": [-16.8, -10.0, -5.3], "optB88-vdW": [-13.5, -7.2, -3.0], "spread": [8.7, 7.1, 5.9]}}}, "fastest_reaction_by_r²SCAN+rVV10_at_250_C": {"equation": "aniline → NHPh* + H*, by N–H scission", "doubts": ["Some of these results are doubtful; see the notes after them."], "sort": "scission of its N–H bond", "lengths_at_its_top_Å": {"N–H, parting": 1.45}, "bader_charge_of_the_gas's_atoms_at_its_end_e": -1.01, "barrier_eV": {"r²SCAN+rVV10": 0.95, "rev-vdW-DF2": 0.91, "optB88-vdW": 0.94, "spread": "0.04 eV (4%)"}, "top_eV": {"r²SCAN+rVV10": -2.53, "rev-vdW-DF2": -2.12, "optB88-vdW": -1.8, "spread": "0.73 eV (29%)"}, "reaction_energy_eV": {"r²SCAN+rVV10": -3.47, "rev-vdW-DF2": -3.03, "optB88-vdW": -2.73, "spread": "0.74 eV (21%)"}, "vibrations": "calculated and estimated", "log10_prefactor_per_second_at_250_C": 13.3, "notes_on_the_results": {"doubts": ["By r²SCAN+rVV10 at 250 °C its H could return within a second, so its rate holds only if that H is carried off.", "Its reaction energy is that of a lower form of the product, to which no way was calculated."]}}, "log10_rate_of_the_fastest_reaction_per_site_per_second": {"r²SCAN+rVV10": [4.1, 5.3, 5.3], "rev-vdW-DF2": [4.6, 5.3, 5.3], "optB88-vdW": [4.2, 5.3, 5.3], "spread": [0.5, 0.0, 0.0]}, "other_reactions": [{"equation": "aniline → C₆H₆N* + H*, by C–H scission", "r²SCAN+rVV10": {"top_eV": -2.55, "reaction_energy_eV": -3.14}}]}, "fluorinated Al₂O₃": {"doubts": ["Some of these results are doubtful; see the notes after them."], "whole_molecule": {"held_by": "1 bond between its N and the face's Al", "shortest_distances_Å": {"its N to the face's Al": 2.03}, "its_most_stretched_bond": "N–C, by 5%", "bader_charge_of_the_bound_molecule_e": 0.07, "binding_energy_eV": {"r²SCAN+rVV10": -2.01, "rev-vdW-DF2": -1.87, "optB88-vdW": -2.09, "HSE06-D3(BJ)": -2.12, "ωB97M-V": -2.11, "spread": "0.25 eV (12%)"}, "vibrations": "calculated", "desorption": {"log10_prefactor_per_second_at_250_C": 18.2, "log10_rate_constant_per_second": {"r²SCAN+rVV10": [-4.0, 0.2, 3.1], "rev-vdW-DF2": [-2.4, 1.5, 4.2], "optB88-vdW": [-5.1, -0.6, 2.4], "HSE06-D3(BJ)": [-5.4, -0.8, 2.2], "ωB97M-V": [-5.3, -0.8, 2.2], "spread": [3.0, 2.3, 2.0]}}}, "fastest_reaction_by_r²SCAN+rVV10_at_250_C": {"equation": "F* + aniline → NHPh* + HF", "sort": "condensation of its N–H with the face's F", "lengths_at_its_top_Å": {"H–N, parting": 1.56, "H–F, forming": 1.01, "N–Al, forming": 1.87}, "barrier_eV": {"r²SCAN+rVV10": 2.27, "rev-vdW-DF2": 2.23, "optB88-vdW": 2.29, "HSE06-D3(BJ)": 2.25, "ωB97M-V": 2.34, "spread": "0.11 eV (5%)"}, "top_eV": {"r²SCAN+rVV10": 0.26, "rev-vdW-DF2": 0.36, "optB88-vdW": 0.2, "HSE06-D3(BJ)": 0.13, "ωB97M-V": 0.23, "spread": "0.23 eV (88%)"}, "reaction_energy_with_the_by_product_in_the_gas_eV": {"r²SCAN+rVV10": 0.68, "rev-vdW-DF2": 0.7, "optB88-vdW": 0.57, "HSE06-D3(BJ)": 0.45, "ωB97M-V": 0.55, "spread": "0.25 eV (37%)"}, "desorption_barrier_of_the_by_product_eV": {"r²SCAN+rVV10": 0.43, "rev-vdW-DF2": 0.36, "optB88-vdW": 0.4, "HSE06-D3(BJ)": 0.36, "ωB97M-V": 0.36, "spread": "0.07 eV (16%)"}, "vibrations": "calculated", "log10_prefactor_per_second_at_250_C": 13.0}, "log10_rate_of_the_fastest_reaction_per_site_per_second": {"r²SCAN+rVV10": [-14.2, -8.5, -4.8], "rev-vdW-DF2": [-13.0, -7.8, -4.4], "optB88-vdW": [-13.9, -8.4, -4.9], "HSE06-D3(BJ)": [-13.0, -7.9, -4.5], "ωB97M-V": [-14.1, -8.8, -5.2], "spread": [1.2, 1.0, 0.8]}, "other_reactions": [{"equation": "aniline → NHPh* + H*, by N–H scission", "r²SCAN+rVV10": {"top_eV": -0.13, "reaction_energy_eV": -0.4}, "notes_on_the_results": {"doubts": ["At 250 °C its product mostly falls back."]}}], "notes_on_the_results": {"doubts": ["The face has rearranged under the bound molecule, in that 1 of its Al–F bonds parted. The binding includes that, and no barrier to it was searched for."]}}}, "inhibitor_layers": {"Ru(0001)": {"form": "a layer of C₆H₆N from aniline, held by N–Ru and C–Ru bonds (aniline → C₆H₆N* + ½ H₂)", "molecules_in_the_cell": 3, "molecules_per_nm2": 1.9, "height_Å": 2.6, "bonds_to_the_face": {"N–Ru": {"for_each_molecule": 1.0, "mean_Å": 2.14}, "C–Ru": {"for_each_molecule": 4.7, "mean_Å": 2.28}}, "share_of_the_face_hidden_from_above": 0.74, "widest_opening_from_above_Å": 3.6, "widest_opening_with_one_missing_Å": 6.8, "energy_of_adding_the_first_eV": {"r²SCAN+rVV10": -2.85, "rev-vdW-DF2": -2.47, "optB88-vdW": -2.26, "spread": "0.59 eV (21%)"}, "loss_by_H₂": {"equation": "C₆H₆N* + H₂ → aniline + H*", "doubts": ["Some of these results are doubtful; see the notes after them."], "top_eV": {"rev-vdW-DF2": -0.07, "optB88-vdW": 0.04}, "note": "In r²SCAN+rVV10 its top is crossed far faster than this, and the rate is set by the escape of what leaves.", "reaction_energy_with_the_by_product_adsorbed_eV": {"rev-vdW-DF2": -0.86, "optB88-vdW": -0.77}, "reaction_energy_with_the_by_product_in_the_gas_eV": {"r²SCAN+rVV10": 1.84, "rev-vdW-DF2": 1.58, "optB88-vdW": 1.45, "spread": "0.39 eV (21%)"}, "vibrations": "calculated", "log10_rate_per_molecule_per_second": {"r²SCAN+rVV10": [-14.5, -9.3, -6.3], "rev-vdW-DF2": [-10.7, -6.8, -4.2], "optB88-vdW": [-9.2, -5.6, -3.2], "spread": [5.3, 3.7, 3.1]}, "notes_on_the_results": {"doubts": ["The layer is crowded, in that its weakest molecule gains 0.5 eV less than a lone one in r²SCAN+rVV10. Any one molecule's loss can relieve that, so a fast loss may only thin the layer."]}}}, "fluorinated Al₂O₃": {"form": "a layer of whole aniline molecules (aniline → aniline*)", "doubts": ["Some of these results are doubtful; see the notes after them."], "molecules_in_the_cell": 1, "molecules_per_nm2": 0.9, "height_Å": 1.7, "bonds_to_the_face": {"N–Al": {"for_each_molecule": 1.0, "mean_Å": 2.03}}, "share_of_the_face_hidden_from_above": 0.36, "widest_opening_from_above_Å": 7.4, "energy_of_adding_the_first_eV": {"r²SCAN+rVV10": -2.0, "rev-vdW-DF2": -1.87, "optB88-vdW": -2.1, "HSE06-D3(BJ)": -2.12, "ωB97M-V": -2.11, "spread": "0.25 eV (12%)"}, "notes_on_the_results": {"doubts": ["The layer that we call full hides 36% of the face, not counting the face's own groups, and has an opening 7.4 Å wide. One more molecule can be added, and only our criterion on its energy stops the layer there."]}}}, "precursor_on_a_full_layer": {"Ru(0001)": {"cell": "1.57 nm², with 139 atoms in the slab and its layer, 2×2 k-points and a cutoff of 510 eV", "not_searched": ["No further reaction was searched, since in the learned potential the precursor reacts freely with the face itself."], "whole_molecule": {"held_by": "no bond or hydrogen bond, going by distances", "shortest_distances_Å": {"its H to the face's Ru": 2.76}, "height_of_its_Ru_above_the_undisturbed_layer's_highest_heavy_atom_Å": 3.2, "bader_charge_of_the_bound_molecule_e": -0.05, "binding_energy_eV": {"r²SCAN+rVV10": -1.04, "rev-vdW-DF2": -0.87, "optB88-vdW": -1.16, "spread": "0.29 eV (28%)"}, "vibrations": "estimated", "desorption": {"log10_prefactor_per_second_at_250_C": 18.2, "log10_rate_constant_per_second": {"r²SCAN+rVV10": [7.2, 9.3, 10.8], "rev-vdW-DF2": [9.2, 11.0, 12.1], "optB88-vdW": [5.8, 8.2, 9.8], "spread": [3.4, 2.8, 2.3]}}}, "fastest_reaction_by_r²SCAN+rVV10_at_250_C": {"equation": "Ru(EtCp)₂ → C₁₄H₁₇Ru* + H*, by C–H scission", "doubts": ["Some of these results are doubtful; see the notes after them."], "sort": "scission of one of its C–H bonds", "lengths_at_its_top_Å": {"C–H, parting": 1.45}, "barrier_eV": {"r²SCAN+rVV10": 0.27, "rev-vdW-DF2": 0.42, "optB88-vdW": 0.59, "spread": "0.32 eV (119%)"}, "top_eV": {"r²SCAN+rVV10": -0.77, "rev-vdW-DF2": -0.44, "optB88-vdW": -0.57, "spread": "0.33 eV (43%)"}, "reaction_energy_eV": {"r²SCAN+rVV10": -1.58, "rev-vdW-DF2": -1.19, "optB88-vdW": -1.29, "spread": "0.39 eV (25%)"}, "vibrations": "estimated", "log10_prefactor_per_second_at_250_C": 12.8, "notes_on_the_results": {"doubts": ["By r²SCAN+rVV10 at 250 °C its H could return within a second, so its rate holds only if that H is carried off."]}}, "log10_rate_of_the_fastest_reaction_per_site_per_second": {"r²SCAN+rVV10": [4.2, 4.1, 4.1], "rev-vdW-DF2": [4.1, 3.7, 3.0], "optB88-vdW": [4.2, 4.1, 3.8], "spread": [0.1, 0.4, 1.1]}}, "fluorinated Al₂O₃": {"note": "These take the layer as given, though r²SCAN+rVV10 doesn't show it to stay at 250 or 350 °C.", "not_searched": ["The products of scission of its Ru–EtCp bond didn't keep their bonds as DFT relaxed them."], "whole_molecule": {"held_by": "no bond or hydrogen bond, going by distances", "shortest_distances_Å": {"its H to the face's F": 2.3}, "height_of_its_Ru_above_the_undisturbed_layer's_highest_heavy_atom_Å": 2.3, "bader_charge_of_the_bound_molecule_e": 0.02, "binding_energy_eV": {"r²SCAN+rVV10": -0.9, "rev-vdW-DF2": -0.78, "optB88-vdW": -1.12, "HSE06-D3(BJ)": -1.0, "ωB97M-V": -0.98, "spread": "0.34 eV (38%)"}, "vibrations": "estimated", "desorption": {"log10_prefactor_per_second_at_250_C": 18.2, "log10_rate_constant_per_second": {"r²SCAN+rVV10": [8.9, 10.7, 11.9], "rev-vdW-DF2": [10.2, 11.8, 12.8], "optB88-vdW": [6.2, 8.5, 10.1], "HSE06-D3(BJ)": [7.7, 9.7, 11.1], "ωB97M-V": [7.9, 9.9, 11.2], "spread": [4.0, 3.3, 2.7]}}}, "log10_rate_of_the_fastest_reaction_per_site_per_second": {"r²SCAN+rVV10": [-15.7, -12.1, -10.1], "rev-vdW-DF2": [-15.9, -12.4, -10.4], "optB88-vdW": [-13.3, -10.0, -7.9], "HSE06-D3(BJ)": [-16.8, -13.3, -11.2], "ωB97M-V": [-17.2, -13.7, -11.6], "spread": [3.9, 3.7, 3.7]}}}, "precursor_on_a_layer_with_one_molecule_missing": {"Ru(0001)": {"cell": "1.57 nm², with 126 atoms in the slab and its layer, 2×2 k-points and a cutoff of 510 eV", "not_searched": ["No further reaction was searched, since in the learned potential the precursor reacts freely with the face itself."], "whole_molecule": {"held_by": "bonding of its Ru to the face's Ru and bonding of its C to the face's Ru", "shortest_distances_Å": {"its C to the face's Ru": 2.17, "its Ru to the face's Ru": 2.52}, "height_of_its_Ru_above_the_undisturbed_layer's_highest_heavy_atom_Å": 0.0, "bader_charge_of_the_bound_molecule_e": -0.59, "binding_energy_eV": {"r²SCAN+rVV10": -1.99, "rev-vdW-DF2": -1.62, "optB88-vdW": -1.64, "spread": "0.37 eV (19%)"}, "vibrations": "estimated", "desorption": {"log10_prefactor_per_second_at_250_C": 19.0, "log10_rate_constant_per_second": {"r²SCAN+rVV10": [-4.4, 0.1, 3.1], "rev-vdW-DF2": [0.0, 3.7, 6.1], "optB88-vdW": [-0.2, 3.5, 6.0], "spread": [4.4, 3.6, 3.0]}}}, "fastest_reaction_by_r²SCAN+rVV10_at_250_C": {"equation": "Ru(EtCp)₂ → C₁₄H₁₇Ru* + H*, by C–H scission", "sort": "scission of one of its C–H bonds", "lengths_at_its_top_Å": {"C–H, parting": 1.45}, "barrier_eV": {"r²SCAN+rVV10": 0.37, "rev-vdW-DF2": 0.4, "optB88-vdW": 0.53, "spread": "0.16 eV (43%)"}, "top_eV": {"r²SCAN+rVV10": -1.63, "rev-vdW-DF2": -1.22, "optB88-vdW": -1.11, "spread": "0.52 eV (32%)"}, "reaction_energy_eV": {"r²SCAN+rVV10": -2.4, "rev-vdW-DF2": -1.94, "optB88-vdW": -1.83, "spread": "0.57 eV (24%)"}, "vibrations": "estimated", "log10_prefactor_per_second_at_250_C": 12.6}, "log10_rate_of_the_fastest_reaction_per_site_per_second": {"r²SCAN+rVV10": [4.2, 4.1, 4.1], "rev-vdW-DF2": [4.2, 4.1, 4.1], "optB88-vdW": [4.2, 4.1, 4.1], "spread": [0.0, 0.0, 0.0]}}, "fluorinated Al₂O₃": "The cell holds one molecule, so this is the clean surface."}, "comparison": {"about": "These are calculated steps on ideal slabs, and no forecast of whether or where a film grows, even where the methods agree. A rule that we built on such steps called 22 of 50 published cases of selective deposition rightly (44%), where always saying “no selectivity” gets 25. What follows comes from the same states as the rates above. The precursor's uptake is how often an empty site gains it for at least a second. Where the bound molecule stays that long, every collision is assumed to count, less any that a calculated saddle before that state turns back. Otherwise it's the collisions times the chance of its likeliest reaction that leaves its central atom there. It has a range where a product can fall back or carry that atom off, or where the whole molecule, if it ignored its neighbours, would fill most sites but leaves within a second, as the further step that uses that state up takes a second or no time. Where r²SCAN+rVV10 has a by-product leave within that second, its calculated exit is the further step, and gives no range. By our own criterion the inhibitor stays where a lone molecule takes the layer's form within 100 s at 100 Pa, and then can't return to the gas within a second. A form that loses an H to a metal, or an acidic one to a bare metallic nitride's N or a metal's adsorbed O (whose hop to the metal is assumed), stays instead unless it's over 0.2 eV uphill in free energy, with that H adsorbed or gone as H₂ at 0.1 Pa, and always where we lack the H's energy. The layer is then taken to be complete, unless heat removes one of its molecules, or takes one over the top of a scission on a metal (other than a β hydrogen's), within a second, which may only thin it, and the precursor then has no rate. Nor has it where a form that wouldn't last crosses such a top, or loses one of two fragments other than H, sooner than it returns to the gas. Otherwise, where no form stays the surface is taken to be clean, though a few molecules may still break there, and where only another form does, whose layer wasn't calculated, the precursor has no rate. A layer is full by our own cut-off on what a further molecule gains, and a missing molecule's site is as it was before the inhibitor came. Further bonds, cross-links and reactions of a molecule's leftover ligands are left out, and only a few sorts of loss were searched. A form that has given off a by-product is assumed not to return, though on a hydroxylated oxide it might, by taking a neighbouring OH's proton.", "the_inhibitor's_fate": {"Ru(0001)": {"note": "These leave out its decomposition, which has no calculated rate.", "r²SCAN+rVV10": ["stays unless it decomposes", "stays unless it decomposes", "stays unless it decomposes"], "rev-vdW-DF2": ["stays unless it decomposes", "stays unless it decomposes", "stays unless it decomposes"], "optB88-vdW": ["stays unless it decomposes", "stays unless it decomposes", "stays unless it decomposes"]}, "fluorinated Al₂O₃": {"r²SCAN+rVV10": ["stays", "reacts too slowly to stay", "reacts too slowly to stay"], "rev-vdW-DF2": ["stays", "reacts too slowly to stay", "reacts too slowly to stay"], "optB88-vdW": ["stays", "stays", "reacts too slowly to stay"], "HSE06-D3(BJ)": ["stays", "stays", "reacts too slowly to stay"], "ωB97M-V": ["stays", "stays", "reacts too slowly to stay"]}}, "log10_of_the_precursor's_uptake_on_Ru(0001)_over_that_on_fluorinated Al₂O₃": {"without the inhibitor": {"r²SCAN+rVV10": ["0.0 to 41.1", "28.0 to 36.7", "24.3 to 33.7"], "rev-vdW-DF2": ["35.0 to 43.6", "29.3 to 38.7", "25.3 to 35.3"], "optB88-vdW": ["0.0 to 37.8", "24.1 to 34.0", "21.0 to 31.4"], "spread": [35.0, 5.2, 4.3]}}, "at_250_C": {"the inhibitor": "By r²SCAN+rVV10, on Ru(0001) the inhibitor stays unless it decomposes, and on fluorinated Al₂O₃ it reacts too slowly to stay. On Ru(0001) one more molecule would still lower the free energy, by about 0.2 eV, so a real layer may be denser, and may block better. On Ru(0001) no rate is given for the layer's loss by heat. By optB88-vdW, HSE06-D3(BJ) and ωB97M-V, on fluorinated Al₂O₃ it stays. The film's own surface is like Ru(0001), so in this model further doses of the inhibitor would fare on the film as they do there.", "without the inhibitor": "By r²SCAN+rVV10, on Ru(0001) the precursor binds by 3.2 eV and stays, and is assumed to be taken up at every collision, which is an upper limit, as any barrier on its way in is left out. On Ru(0001) its bound state already has a bond far longer than in the gas, and so is partly reacted. On fluorinated Al₂O₃ the precursor is taken up by reacting (Ru(EtCp)₂ → Ru(EtCp)* + EtCp*), at under 10^-10 s⁻¹. On fluorinated Al₂O₃ that reaction may have an easier way than the one that is given, so the rate may be too low. Its calculated uptake is at least tenfold faster on Ru(0001) by all 3 methods."}}, "run_times": {"about": "Measured hours of all the calculations that this pair draws on, most of which other records share. A card is a GPU.", "programs": ["dft", "dft", "PET-MAD-S 1.6.0", "simple-dftd3 1.7"], "r²SCAN+rVV10": {"core_hours": 1643.48, "card_hours": 0.26}, "rev-vdW-DF2": {"core_hours": 150.54}, "optB88-vdW": {"core_hours": 152.27}, "HSE06-D3(BJ)": {"core_hours": 42.74, "card_hours": 0.01}, "ωB97M-V": {"core_hours": 162.79, "card_hours": 0.01}, "searches, and other runs": {"core_hours": 530.78, "card_hours": 0.27}}}